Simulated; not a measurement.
{"formula": "La2PdCu5", "space_group": "Cmcm", "property": "relaxed structure and formation energy", "method": {"name": "r²SCAN", "program": "dft", "known_error": "On alloys and other crystals with few anions or none in our tests, it missed measured formation enthalpies by 0.05 eV per atom and volumes by 1.5% on average. Its competing phases and elements may have used any of our builds. Put on one zero, their energies agreed within 0.13 meV per atom in nine of ten, but about one magnetic run in fifty ended in another state."}, "notes": ["A learned potential took the relaxation's first steps, and DFT finished it. No distortion of lower symmetry was looked for, except any that an order of spins or orbitals brings, so the crystal may be unstable against one.", "The hull is built from a list of measured and predicted phases of these elements, in the same method. Most of those were relaxed by a learned potential and then loosely by DFT, which in a few left the potential's cell as it was.", "In our tests the cohesive energies of 22 transition metals missed by 0.4 eV per atom on average, and a compound carries its elements' errors in proportion.", "The states at the Fermi level are averaged over about 0.1 eV.", "A label such as La1 counts that element's sites, in the structure's order.", "The formation energy is relative to double hcp La, fcc Pd (ferromagnetic in r²SCAN, unlike the real metal; the moments lower that metal by about 10 meV per Pd atom) and fcc Cu.", "Our list of phases has no other structure of this formula, so none was compared."], "values": {"formation_energy_eV_per_atom": -0.269, "energy_above_hull_meV_per_atom": 46, "cohesive_energy_eV_per_atom": 4.2, "band_gap_eV": 0.0, "states_at_fermi_level_per_eV_per_atom": 0.52, "unenhanced_sommerfeld_coefficient_mJ_per_K2_per_mol_of_atoms": 1.22, "density_g_per_cm3": 7.9, "volume_Å3_per_atom": 18.45, "magnetic_order": "none", "dimensions_of_bonding": 3, "is_polar": false, "nearest_neighbours_Å": {"Cu–Cu": 2.39, "Pd–Cu": 2.6, "La–Cu": 2.96}, "neighbours": {"La1": "10 Cu (2 at 2.96, 4 at 3.29 and 4 at 3.48 Å), 4 Pd at 3.22 Å and 2 La at 3.91 Å", "La2": "13 Cu at 3.01 to 3.32 Å, 2 Pd at 3.06 Å and 2 La at 3.91 Å", "Pd": "3 Cu (1 at 2.60 and 2 at 2.66 Å) and 6 La (2 at 3.06 and 4 at 3.22 Å)", "Cu1": "6 Cu (2 at 2.52 and 4 at 2.66 Å), 1 Pd at 2.60 Å and 5 La (1 at 3.01 and 4 at 3.48 Å)", "Cu2": "6 Cu at 2.39 to 2.71 Å and 4 La (1 at 2.96, 2 at 3.06 and 1 at 3.32 Å)", "Cu3": "4 Cu (2 at 2.40, 1 at 2.52 and 1 at 2.71 Å), 1 Pd at 2.66 Å and 5 La (2 at 3.06, 1 at 3.16 and 2 at 3.29 Å)"}, "lowest_mixture_of_other_formulas": [{"formula": "LaCu5", "space_group": "P6/mmm", "share_of_atoms": 0.75, "formation_energy_eV_per_atom": -0.137, "structure_is_from": "the Materials Project"}, {"formula": "LaPd", "space_group": "Cmcm", "share_of_atoms": 0.25, "formation_energy_eV_per_atom": -0.844, "structure_is_from": "the Materials Project"}], "energy_above_that_mixture_meV_per_atom": 46}, "structure": {"cell": {"a": 4.18, "b": 15.717, "c": 8.986}, "sites": [["La", "4a", 0, 0, 0], ["La", "4c", 0, 0.2038, 0.25], ["Pd", "4c", 0, 0.5612, 0.25], ["Cu", "4c", 0, 0.3956, 0.25], ["Cu", "8f", 0, 0.1764, 0.6168], ["Cu", "8f", 0, 0.3383, 0.512]], "relaxed_in": "r²SCAN", "before_relaxation": {"source": "a calculated one from the Alexandria database", "space_group": "Cmcm", "cell": {"a": 4.231, "b": 15.891, "c": 8.994}, "sites": [["La", "4a", 0, 0, 0], ["La", "4c", 0, 0.2051, 0.25], ["Pd", "4c", 0, 0.5605, 0.25], ["Cu", "4c", 0, 0.3966, 0.25], ["Cu", "8f", 0, 0.1781, 0.6147], ["Cu", "8f", 0, 0.3399, 0.5144]]}}, "notes_on_the_results": {"notes": ["The relaxed crystal is itself among the listed phases, one from Alexandria.", "No lower state came from starting with parallel or opposed spins."]}, "run_times": {"relaxation_and_ground_state": ["The learned potential PET-MAD, first guess at the structure, which DFT may not use (16 atoms): 12 s on 4 vCPUs (AMD EPYC).", "r²SCAN single point, 12 runs: from 16 s (16 atoms, 144 k-points, light settings) to 2.5 min (16 atoms, 288 k-points) on 4 vCPUs, summing to 12 min.", "r²SCAN relaxation (16 atoms, 144 k-points, 6 steps): 21 s on 16 vCPUs (AMD EPYC).", "r²SCAN relaxation (16 atoms, 288 k-points, 5 steps): 78 s on 4 vCPUs (Intel Xeon 6975P-C).", "r²SCAN single point with band energies (16 atoms, 192 k-points, bands at 168 k-points): 58 s on 4 vCPUs (Intel Xeon 6975P-C).", "Together these used 63 vCPU-minutes."]}}